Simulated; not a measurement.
{"formula": "Ba2Ni5Zn12", "space_group": "R-3m", "property": "relaxed structure and formation energy", "method": {"name": "r²SCAN", "program": "dft", "known_error": "On alloys and other crystals with few anions or none in our tests, it missed measured formation enthalpies by 0.05 eV per atom and volumes by 1.5% on average. Its competing phases and elements may have used any of our builds. Put on one zero, their energies agreed within 0.13 meV per atom in nine of ten, but about one magnetic run in fifty ended in another state."}, "notes": ["A learned potential took the relaxation's first steps, and DFT finished it. No distortion of lower symmetry was looked for, except any that an order of spins or orbitals brings, so the crystal may be unstable against one.", "The hull is built from a list of measured and predicted phases of these elements, in the same method. Most of those were relaxed by a learned potential and then loosely by DFT, which in a few left the potential's cell as it was.", "In our tests the cohesive energies of 22 transition metals missed by 0.4 eV per atom on average, and a compound carries its elements' errors in proportion.", "The states at the Fermi level are averaged over about 0.1 eV.", "A label such as Ni1 counts that element's sites, in the structure's order.", "The formation energy is relative to bcc Ba, ferromagnetic fcc Ni and hcp Zn.", "Our list of phases has no other structure of this formula, so none was compared."], "structure": {"cell": {"a": 9.154, "c": 12.566}, "sites": [["Ba", "6c", 0, 0, 0.3633], ["Ni", "6c", 0, 0, 0.0962], ["Ni", "9d", 0.5, 0, 0.5], ["Zn", "18f", 0.2753, 0, 0], ["Zn", "18h", 0.1411, 0.8589, 0.1844]], "relaxed_in": "r²SCAN", "before_relaxation": {"source": "a calculated one from the Alexandria database", "space_group": "R-3m", "cell": {"a": 9.266, "c": 12.783}, "sites": [["Ba", "6c", 0, 0, 0.3612], ["Ni", "6c", 0, 0, 0.0968], ["Ni", "9d", 0.5, 0, 0.5], ["Zn", "18f", 0.2765, 0, 0], ["Zn", "18h", 0.1422, 0.8578, 0.1848]]}}, "values": {"formation_energy_eV_per_atom": -0.169, "energy_above_hull_meV_per_atom": 83, "cohesive_energy_eV_per_atom": 2.54, "band_gap_eV": 0.0, "states_at_fermi_level_per_eV_per_atom": 0.51, "unenhanced_sommerfeld_coefficient_mJ_per_K2_per_mol_of_atoms": 1.21, "density_g_per_cm3": 7.39, "volume_Å3_per_atom": 16.0, "magnetic_order": "none", "dimensions_of_bonding": 3, "is_polar": false, "nearest_neighbours_Å": {"Ni–Ni": 2.42, "Ni–Zn": 2.47, "Ba–Zn": 3.17}, "neighbours": {"Ba": "15 Zn at 3.17 to 3.61 Å, 4 Ni (1 at 3.36 and 3 at 3.62 Å) and 1 Ba at 3.44 Å", "Ni1": "4 Ni (1 at 2.42 and 3 at 2.79 Å), 9 Zn (3 at 2.50 and 6 at 2.80 Å) and 1 Ba at 3.36 Å", "Ni2": "8 Zn (4 at 2.47 and 4 at 2.49 Å) and 2 Ni at 2.79 Å", "Zn1": "4 Ni (2 at 2.49 and 2 at 2.80 Å), 6 Zn (2 at 2.52, 2 at 2.64 and 2 at 2.81 Å) and 2 Ba at 3.37 Å", "Zn2": "3 Ni (2 at 2.47 and 1 at 2.50 Å), 6 Zn (2 at 2.64, 2 at 2.81 and 2 at 3.08 Å) and 3 Ba (1 at 3.17, 1 at 3.39 and 1 at 3.61 Å)"}, "lowest_mixture_of_other_formulas": [{"formula": "BaZn5", "space_group": "Cmcm", "share_of_atoms": 0.395, "formation_energy_eV_per_atom": -0.26, "structure_is_from": "the Materials Project"}, {"formula": "NiZn", "space_group": "P4/mmm", "share_of_atoms": 0.368, "formation_energy_eV_per_atom": -0.254, "structure_is_from": "the Materials Project"}, {"formula": "BaNi2Zn3", "space_group": "Cmcm", "share_of_atoms": 0.237, "formation_energy_eV_per_atom": -0.235, "structure_is_from": "OQMD"}], "energy_above_that_mixture_meV_per_atom": 83}, "notes_on_the_results": {"notes": ["No lower state came from starting with parallel or opposed spins."]}, "run_times": {"relaxation_and_ground_state": ["The learned potential PET-OMat, first guess at the structure, which DFT may not use (19 atoms): 8 s on 4 vCPUs (Intel Xeon).", "r²SCAN single point, 3 runs (19 atoms): from 12 s (108 k-points, light settings) to 33 s (32 k-points, spin-polarised) on 4 vCPUs (Intel Xeon), summing to 65 s.", "r²SCAN single point, 9 runs: from 12 s to 31 s (both of those: 19 atoms, 108 k-points, spin-polarised, light settings) on 16 vCPUs (Intel Xeon), summing to 3.1 min.", "r²SCAN relaxation (19 atoms, 112 k-points, 5 steps): 14 s on 16 vCPUs (Intel Xeon).", "r²SCAN single point with band energies (19 atoms, 175 k-points, bands at 100 k-points): 44 s on 16 vCPUs (Intel Xeon).", "Together these used 70 vCPU-minutes."]}}